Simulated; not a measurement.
{"formula": "AgZn2GaSe4", "space_group": "Pm", "property": "phonon spectrum", "method": {"name": "harmonic phonons by finite displacements in r²SCAN", "program": "The DFT code for the forces and phonopy 4.13 for the dynamical matrices, with our own scripts for the force constants, their interpolation and the sums", "known_error": "In our tests on crystals that r²SCAN makes metals without moments, the entropy at 298 K was typically 2% from the measured one and at worst 13% too low (13 crystals), the highest optical frequency at Γ, without any longitudinal shift, typically 4% and at worst 14% (14), and the zone's boundary wasn't tested. Those tests had phonopy's usual interpolation, and not this one, which hasn't been tested against measurement. It's least sure for the softest sound waves, which it can make too stiff or too soft, and so for the displacements, above all in layers, chains or molecules."}, "notes": ["The force constants are from frozen waves at 8 distinct wavevectors, on a superlattice that is at least 7 Å across. The softest waves were calculated again with more k-points.", "The electrons are smeared by 0.15 eV, which weakens any anomaly that comes from the Fermi surface.", "On a superlattice under 10 Å across the displacements may be off by 5% or more, since it has few of the long waves on which they rest.", "The sums over the modes are given whether or not the crystal survives to each temperature, and leave out anharmonicity, thermal expansion and the electrons' part.", "The k-points can move a metal's low modes far: in our tests a denser mesh raised one by half in one metal, and made a large imaginary one real in another.", "An instability that the Fermi surface causes between the calculated wavevectors could be missed, as could a weak one to a uniform strain.", "The Debye temperature is that of a Debye spectrum with the same mean frequency, and can lie far from the usual one, which rests on the sound waves.", "Wavevectors q are in the reciprocal axes of the conventional cell.", "The remaining notes are on the crystal's structure and ground state.", "r²SCAN puts Cu's and Ag's filled d levels too high, so such a compound's gap is typically 0.6 to 1.1 eV too narrow, and can close."], "caution": "Some of these results are doubtful; see the notes after them.", "values": {"has_imaginary_modes": false, "highest_frequency_cm-1": 289, "optical_frequencies_at_gamma_cm-1": [17, 44, 49, 64, 70, 76, 129, 136, 145, 156, 164, 171, 172, 187, 189, 202, 217, 225, 226, 239, 275], "frequencies_at_zone_boundary_cm-1": {"q = (0, 0, 1/2)": [19, 33, 38, 44, 56, 64, 65, 76, 90, 97, 136, 142, 157, 167, 171, 180, 186, 188, 200, 224, 226, 231, 255, 271], "q = (1/2, 0, 0)": [19, 30, 38, 45, 47, 49, 62, 73, 99, 106, 138, 146, 155, 168, 170, 178, 187, 190, 202, 214, 225, 236, 239, 289], "q = (1/2, 0, 1/2)": [24, 39, 49, 59, 61, 64, 66, 70, 110, 113, 123, 127, 156, 170, 175, 178, 185, 188, 195, 217, 225, 244, 247, 279], "q = (0, 1/2, 1/2)": [27, 31, 54, 67, 68, 76, 77, 78, 130, 139, 143, 149, 161, 174, 177, 182, 185, 200, 206, 214, 223, 226, 237, 266], "q = (1/2, 1/2, 1/2)": [29, 36, 46, 62, 64, 66, 70, 76, 128, 151, 152, 160, 164, 173, 180, 183, 184, 198, 204, 210, 223, 227, 237, 270], "q = (1/2, 1/2, 0)": [37, 45, 49, 62, 64, 67, 85, 93, 129, 140, 149, 150, 167, 173, 178, 181, 186, 202, 205, 209, 221, 224, 242, 267], "q = (0, 1/2, 0)": [44, 45, 52, 72, 77, 80, 85, 91, 125, 125, 136, 153, 158, 173, 175, 178, 191, 203, 205, 211, 222, 225, 242, 264]}, "dispersion_cm-1": {"(ζ, 0, 0)": {"ζ = 0": [0, 0, 0, 17, 44, 49, 64, 70, 76, 129, 136, 145, 156, 164, 171, 172, 187, 189, 202, 217, 225, 226, 239, 275], "ζ = 1/8*": [11, 11, 19, 27, 44, 49, 62, 70, 75, 129, 136, 145, 156, 165, 171, 173, 187, 188, 202, 216, 226, 227, 239, 277], "ζ = 1/4*": [17, 20, 26, 44, 49, 49, 61, 71, 72, 127, 136, 146, 156, 166, 171, 175, 187, 188, 202, 216, 226, 232, 239, 281], "ζ = 3/8*": [19, 27, 34, 44, 48, 50, 64, 72, 83, 118, 138, 146, 156, 168, 171, 177, 187, 190, 202, 215, 225, 235, 239, 287], "ζ = 1/2": [19, 30, 38, 45, 47, 49, 62, 73, 99, 106, 138, 146, 155, 168, 170, 178, 187, 190, 202, 214, 225, 236, 239, 289]}, "(0, ζ, 0)": {"ζ = 0": [0, 0, 0, 17, 44, 49, 64, 70, 76, 129, 136, 145, 156, 164, 171, 172, 187, 189, 202, 217, 225, 226, 239, 275], "ζ = 1/8*": [18, 20, 28, 40, 51, 59, 69, 77, 83, 129, 136, 143, 159, 165, 169, 175, 185, 193, 202, 215, 224, 226, 240, 273], "ζ = 1/4*": [30, 37, 43, 52, 62, 76, 82, 88, 103, 132, 136, 142, 159, 167, 172, 179, 183, 199, 202, 211, 223, 226, 241, 269], "ζ = 3/8*": [38, 48, 49, 63, 70, 77, 89, 97, 114, 132, 135, 150, 157, 170, 175, 179, 188, 202, 203, 210, 222, 225, 242, 266], "ζ = 1/2": [44, 45, 52, 72, 77, 80, 85, 91, 125, 125, 136, 153, 158, 173, 175, 178, 191, 203, 205, 211, 222, 225, 242, 264]}, "(0, 0, ζ)": {"ζ = 0": [0, 0, 0, 17, 44, 49, 64, 70, 76, 129, 136, 145, 156, 164, 171, 172, 187, 189, 202, 217, 225, 226, 239, 275], "ζ = 1/8*": [10, 11, 19, 23, 48, 50, 64, 70, 76, 127, 135, 144, 156, 165, 171, 173, 187, 188, 201, 219, 225, 226, 241, 274], "ζ = 1/4*": [15, 21, 25, 43, 52, 55, 64, 69, 76, 120, 135, 144, 157, 166, 171, 178, 186, 186, 200, 223, 226, 226, 247, 273], "ζ = 3/8*": [18, 31, 31, 48, 55, 62, 67, 73, 79, 108, 135, 143, 157, 167, 171, 180, 186, 186, 200, 224, 226, 230, 253, 271], "ζ = 1/2": [19, 33, 38, 44, 56, 64, 65, 76, 90, 97, 136, 142, 157, 167, 171, 180, 186, 188, 200, 224, 226, 231, 255, 271]}}, "density_of_states": {"bin_width_cm-1": 20, "percent_of_modes": [1, 7, 10, 12, 5, 2, 7, 7, 15, 9, 8, 10, 3, 4, 0]}, "mean_frequency_cm-1": 142, "mean_frequency_by_element_cm-1": {"Ag": 83, "Zn": 138, "Ga": 165, "Se": 154}, "debye_temperature_of_the_mean_frequency_K": 273, "widest_gap_cm-1": 9, "branch_groups": [{"branches": 23, "range_cm-1": [0, 255], "kinetic_energy_percent": {"Se": 50, "Zn": 26, "Ag": 13, "Ga": 11}}, {"branches": 1, "range_cm-1": [264, 289], "kinetic_energy_percent": {"Ga": 55, "Se": 44}}], "zero_point_energy_meV_per_atom": 26.5, "vibrational_free_energy_meV_per_atom": {"50 K": 25, "100 K": 19, "200 K": -5, "298 K": -40, "600 K": -193, "1000 K": -454}, "vibrational_entropy_J_per_K_mol_atoms": {"50 K": 6.6, "100 K": 15.9, "200 K": 30.0, "298 K": 39.2, "600 K": 56.2, "1000 K": 68.9}, "isochoric_heat_capacity_J_per_K_mol_atoms": {"50 K": 9.5, "100 K": 17.4, "200 K": 22.5, "298 K": 23.8, "600 K": 24.6, "1000 K": 24.8}, "isochoric_specific_heat_at_298_K_J_per_g_K": 0.305, "mean_on_site_force_constant_N_per_m": {"Ag": 65, "Zn": 92, "Ga": 137, "Se": 130}, "rms_displacement_along_one_axis_at_298_K_Å": {"Ag": 0.189, "Zn": 0.129, "Ga": 0.11, "Se": 0.119}, "rms_displacement_along_one_axis_at_0_K_Å": {"Ag": 0.055, "Zn": 0.051, "Ga": 0.045, "Se": 0.045}, "rms_displacement_by_axis_at_298_K_Å": {"Ag": {"a": 0.155, "b": 0.226, "c": 0.178}, "Zn": {"a": 0.125, "b": 0.124, "c": 0.137}, "Ga": {"a": 0.109, "b": 0.111, "c": 0.111}, "Se": {"a": 0.107, "b": 0.13, "c": 0.12}}}, "structure": {"cell": {"a": 6.748, "b": 4, "c": 7.11, "beta": 89.78}, "sites": [["Ag", "1a", 0, 0, 0], ["Zn", "1a", 0.4991, 0, 0.3402], ["Zn", "1b", 0.0354, 0.5, 0.4972], ["Ga", "1b", 0.4967, 0.5, 0.8173], ["Se", "1a", 0.1427, 0, 0.3367], ["Se", "1a", 0.6165, 0, 0.9944], ["Se", "1b", 0.1497, 0.5, 0.8144], ["Se", "1b", 0.6512, 0.5, 0.4992]], "relaxed_in": "r²SCAN", "starting_structure": "a calculated one from the Materials Project"}, "ground_state": {"method": "r²SCAN", "program": "dft", "energy_above_hull_meV_per_atom": 57, "magnetic_order": "none"}, "notes_on_the_results": {"notes": ["For the interpolation, each force constant is shared among its pair's periodic images, with weights that fall as the seventh power of their distance, and the shares are then adjusted to meet Born and Huang's conditions of rotational invariance and zero stress. That leaves the modes at the superlattice's own wavevectors as they were calculated.", "The zone's boundary is listed only where a wave doubles the cell. The softest mode there has 63% of its kinetic energy on Ag and 35% on Se, and moves the atoms mostly along b. Ag moves furthest.", "It's calculated as a metal, without LO–TO splitting, so if the real crystal has a gap, the top of each band of modes may be too low.", "The dispersion's lines are in the reciprocal axes of the conventional cell, and run from Γ up to the wave that doubles the primitive cell. A point with * is interpolated, which is least sure for the lowest branches, and can make a real mode imaginary, or an imaginary one real. On a superlattice under 10 Å across, a low mode with * can be off by half or more, as one was in our test of HfVGe.", "The remaining notes are on the crystal's structure and ground state.", "Another structure of this formula, one from the Materials Project in space group I-42m, lies 48 meV per atom below the crystal."]}, "run_times": {"this_property": ["r²SCAN single point, 178 runs: from 20 s (8 atoms, 480 k-points) to 2.4 min (16 atoms, 576 k-points) on 16 vCPUs, summing to 3.2 h.", "phonopy, phonon spectrum and thermal properties from given force constants (8 atoms): 2 s on 4 vCPUs (AMD EPYC).", "phonopy, phonon spectrum and thermal properties from given force constants (8 atoms): 1 s on 1 vCPU (Intel Xeon).", "phonopy, phonon density of states from given force constants (8 atoms): 1 s on 1 vCPU (Intel Xeon).", "phonopy, phonon dispersion from given force constants (8 atoms): 1 s on 1 vCPU (Intel Xeon).", "Together these used 51 vCPU-hours."]}}